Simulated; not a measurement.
{"series": "Crystals of Ru with 1 ligand bound by 4 C and 1 O, 1 ligand bound by 5 C", "what_changes": "the ligands, or the crystal's form", "about": "These values are gathered from the members' own records, and the series may have further members that aren't given here. A pair of members is compared in the methods that have both. The methods disagree on it if two put it in opposite orders, each by more than any stated margin, and it's otherwise too close to tell if one is within that margin. Signs are counted likewise. A percentage is null where the mean size is within the margin. Agreement between methods doesn't show that they're right.", "quantities": [{"quantity": "the static energy of sublimation, in kJ/mol", "methods_and_checks": ["Plane-wave PAW DFT in VASP 6.6.1, at 520 eV, without spin–orbit coupling. rev-vdW-DF2 relaxed the crystal, with its cell and in its starting symmetry unless a mode at Γ proved clearly unstable, and the free molecule. r²SCAN-D4, r²SCAN+rVV10 and, in all but the dearest crystals, PBE0-D4 are single points on those structures. The compound is taken to stay this crystal and to evaporate whole: melting, other crystal forms, the loss of a ligand and decomposition weren't calculated, so a value doesn't show that it can be sublimed. In a check against measurements, rev-vdW-DF2 met our marks for enthalpies and temperatures, but missed our mark for changes between like compounds. They're mostly halides, carbonyls, cyclopentadienyls and β-diketonates, with no amide or alkoxide. Some vibrations, single points and gases' shapes were redone after its first scores. On 69 measured crystals the enthalpy's mean error was 13% in rev-vdW-DF2, 13% in r²SCAN-D4, 19% in r²SCAN+rVV10 and 11% in PBE0-D4, with biases of +8%, +3%, +17% and +3%. Part of that is the measurements', as two of one compound differ by 13% on average, in the 39 that have several. In rev-vdW-DF2 the change between 92 like pairs was off by 14 kJ/mol (81% of its mean size), with the right sign in 40 of the 53 changes of 10 kJ/mol or more. On 29, the kelvins at which a measured pressure is reached were off by 8%, 12%, 8% and 12%, in that order of methods, and the pressures by a mean 1.0, 1.6, 1.0 and 1.7 powers of ten. For the 16 metal-organics, hypothetical packings included, log10 of the calculated pressure over the measured one averaged +1.2, +1.9, +0.1 and +2.4, and 9 M(acac)3's entropies of sublimation were 12 to 20% too high, which r²SCAN+rVV10's high enthalpies offset. Hypothetical packings were off by 24% in 25 enthalpies and 15% in 6 temperatures, in rev-vdW-DF2. The worst temperature, ZrBr4's, was off by -44%."], "members": [{"member": "Ru(C5Me5)(C6H9O) (C5Me5 is Cc1c(C)c(C)[c-](C)c1C; C6H9O is C=C(C)C=C(C)[O-]) in P2_12_12_1, COD 4060789", "rev-vdW-DF2": 115.0, "r²SCAN-D4": 103.4, "r²SCAN+rVV10": 120.7, "PBE0-D4": 98.2}, {"member": "Ru(C12H21O)(C5Me5) (C12H21O is C=C(C=C([O-])C(C)(C)C)C(C)(C)C; C5Me5 is Cc1c(C)c(C)[c-](C)c1C) in P2_12_12_1, COD 4060791", "rev-vdW-DF2": 124.3, "r²SCAN-D4": 107.6, "r²SCAN+rVV10": 129.0, "PBE0-D4": 100.2}], "agreement": {"margin": 2.0, "all methods": {"on_each_member's_sign": {"agree": 2, "disagree": 0}, "on_each_pair's_order": {"agree": 0, "disagree": 0, "too_close_to_tell": 1}}, "r²SCAN-D4 against rev-vdW-DF2": {"on_each_member's_sign": {"agree": 2, "disagree": 0}, "on_each_pair's_order": {"agree": 1, "disagree": 0}, "mean_difference": -14.1, "mean_absolute_difference_as_percent_of_the_mean_size": 11.8, "mean_absolute_difference_in_changes_between_members_as_percent_of_their_mean_size": 54.8}, "r²SCAN+rVV10 against rev-vdW-DF2": {"on_each_member's_sign": {"agree": 2, "disagree": 0}, "on_each_pair's_order": {"agree": 1, "disagree": 0}, "mean_difference": 5.2, "mean_absolute_difference_as_percent_of_the_mean_size": 4.3, "mean_absolute_difference_in_changes_between_members_as_percent_of_their_mean_size": 10.8}, "PBE0-D4 against rev-vdW-DF2": {"on_each_member's_sign": {"agree": 2, "disagree": 0}, "on_each_pair's_order": {"agree": 0, "disagree": 0, "too_close_to_tell": 1}, "mean_difference": -20.4, "mean_absolute_difference_as_percent_of_the_mean_size": 17.1, "mean_absolute_difference_in_changes_between_members_as_percent_of_their_mean_size": 78.5}}}]}